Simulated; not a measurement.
{"formula": "CaCuAs2O7", "space_group": "P2_1/c", "property": "dielectric response", "method": {"name": "r²SCAN finite displacements for the vibrations and the Born charges, by forces and Berry phases, and HSE06 perturbation theory for the electronic permittivity, at 0 K, in its magnetic order", "program": "dft", "known_error": "In our tests of this method on magnetic insulators in which HSE06 gave a value, most of them with a U, the electronic permittivity was typically 5% from the measured one (12 crystals, whose mean errors reached 10%), and the static one typically 7% (15, many measured at room temperature, whose mean errors reached 21%)."}, "notes": ["Perturbation theory here doesn't take r²SCAN with spin, so the electronic permittivity is HSE06's, on the same structure.", "The indices and the reflectance, at normal incidence, hold well below the gap and above the vibrations, and the polarisability is by Clausius and Mossotti's relation. A single permittivity is a mean over directions, and the single index and the reflectance follow from the mean electronic permittivity. The principal indices are listed lowest first, and the birefringence is their spread.", "Tensors have x along a and y in the plane of a and b, and a Born tensor is that of the atom at its site's listed position, with a row for each direction of the field. An element's sites are numbered in the structure's order.", "The listed frequencies are harmonic, at Γ and transverse, with each degenerate set given once. Stability away from Γ wasn't calculated.", "The remaining notes are on the crystal's structure and ground state.", "r²SCAN can choose the wrong magnetic order, or give one to a crystal that really has none."], "caution": "The crystal's structure or ground state is in some doubt; see the notes after the results.", "values": {"static_permittivity": 8.13, "electronic_permittivity": 3.15, "ionic_permittivity": 4.98, "refractive_index": 1.78, "principal_refractive_indices": [1.729, 1.792, 1.806], "birefringence": 0.076, "reflectance_below_the_gap": 0.078, "electronic_polarisability_Å3_per_formula_unit": 14.1, "static_permittivity_tensor": [[7.97, 0, -0.35], [0, 7.45, 0], [-0.35, 0, 8.97]], "electronic_permittivity_tensor": [[3.22, 0, -0.09], [0, 3.21, 0], [-0.09, 0, 3.03]], "born_charges_e": [{"site": "Ca", "mean": 2.6, "tensor": [[2.46, 0.01, 0.08], [0.1, 2.82, -0.02], [0.13, 0.12, 2.53]]}, {"site": "Cu", "mean": 2.14, "tensor": [[2.26, 0.13, -0.51], [0, 2.43, 0.19], [-0.49, 0.07, 1.73]]}, {"site": "As1", "mean": 3.69, "tensor": [[3.97, -0.65, -0.27], [0.3, 3.47, 0.36], [-0.04, -0.3, 3.63]]}, {"site": "As2", "mean": 3.71, "tensor": [[3.99, 0.07, 0.5], [-0.53, 3.5, -0.32], [0.18, 0.32, 3.64]]}, {"site": "O1", "mean": -1.69, "tensor": [[-1.54, 0.58, 0.22], [0.37, -1.67, -0.55], [0.1, -0.47, -1.87]]}, {"site": "O2", "mean": -1.77, "tensor": [[-1.55, 0.07, 0], [0.16, -2.27, -0.24], [0.04, -0.47, -1.49]]}, {"site": "O3", "mean": -1.69, "tensor": [[-2.08, 0.09, 0.73], [0.34, -1.49, -0.25], [0.68, -0.24, -1.5]]}, {"site": "O4", "mean": -1.87, "tensor": [[-2.0, -0.09, -1.17], [-0.13, -1.22, -0.31], [-1.09, -0.24, -2.38]]}, {"site": "O5", "mean": -1.67, "tensor": [[-1.4, -0.66, 0.09], [-0.63, -2.41, -0.01], [0.2, 0.3, -1.21]]}, {"site": "O6", "mean": -1.75, "tensor": [[-2.53, -0.31, 0.24], [-0.53, -1.53, 0], [0.16, 0.01, -1.18]]}, {"site": "O7", "mean": -1.7, "tensor": [[-1.57, -0.19, 0.09], [-0.05, -1.62, 0.52], [0.14, 0.62, -1.92]]}], "infrared_active_frequencies_cm-1": [80, 98, 100, 114, 115, 122, 131, 145, 145, 148, 160, 168, 168, 175, 180, 190, 196, 200, 200, 209, 224, 229, 250, 251, 262, 264, 271, 294, 294, 304, 304, 314, 325, 329, 348, 348, 356, 388, 391, 393, 403, 456, 461, 463, 463, 469, 481, 546, 561, 764, 776, 816, 825, 846, 849, 852, 852, 865, 866, 873, 890, 909, 914], "permittivity_that_each_adds": [0.07, 0.02, 0.0, 0.0, 0.14, 0.08, 0.1, 0.05, 0.31, 0.23, 0.05, 0.01, 0.26, 0.01, 0.07, 0.35, 0.0, 0.09, 0.13, 0.01, 0.3, 0.2, 0.13, 0.0, 0.0, 0.01, 0.13, 0.0, 0.35, 0.0, 0.02, 0.09, 0.03, 0.17, 0.08, 0.08, 0.09, 0.07, 0.06, 0.22, 0.01, 0.03, 0.07, 0.01, 0.01, 0.05, 0.03, 0.06, 0.03, 0.17, 0.01, 0.05, 0.23, 0.04, 0.02, 0.07, 0.01, 0.03, 0.01, 0.0, 0.02, 0.0, 0.01], "other_optical_frequencies_cm-1": [68, 76, 94, 95, 102, 112, 118, 122, 127, 132, 135, 145, 147, 161, 165, 167, 178, 188, 188, 194, 206, 213, 218, 222, 232, 243, 251, 251, 259, 266, 281, 284, 300, 308, 316, 323, 339, 346, 361, 362, 387, 405, 406, 408, 441, 447, 455, 462, 468, 499, 551, 560, 774, 774, 810, 830, 842, 843, 858, 859, 861, 879, 883, 891, 910, 938], "highest_polar_longitudinal_frequency_cm-1": 942}, "structure": {"cell": {"a": 7.224, "b": 8.934, "c": 9.268, "beta": 109.42}, "sites": [["Ca", "4e", 0.2487, 0.0659, 0.4428], ["Cu", "4e", 0.2158, 0.0516, 0.8186], ["As", "4e", 0.0221, 0.6992, 0.4554], ["As", "4e", 0.4193, 0.7389, 0.7353], ["O", "4e", 0.0048, 0.5886, 0.3052], ["O", "4e", 0.0103, 0.6196, 0.915], ["O", "4e", 0.1532, 0.1781, 0.9645], ["O", "4e", 0.249, 0.6406, 0.5827], ["O", "4e", 0.3487, 0.5809, 0.2166], ["O", "4e", 0.3672, 0.2294, 0.7995], ["O", "4e", 0.4259, 0.644, 0.8916]], "relaxed_in": "r²SCAN", "starting_structure": "a measured one from the Crystallography Open Database"}, "ground_state": {"method": "r²SCAN", "program": "dft", "energy_above_hull_meV_per_atom": 18, "magnetic_order": "antiferromagnetic"}, "notes_on_the_results": {"notes": ["Of the 4.98 that the ions add to the mean permittivity, 0.35 comes from the vibration at 190 cm⁻¹ (kinetic energy 49% O, 29% Ca and 19% As). The lowest vibration that adds 0.1 or more is at 115 cm⁻¹ (38% Cu, 36% O, 13% Ca and 12% As), and adds 0.14. The polar vibrations' mean frequency, weighted by what each adds and taken over inverse squares, is 215 cm⁻¹. That leaves out those under 115 cm⁻¹, which together add only 0.09.", "The lowest optical vibration's kinetic energy is 48% As, 32% O and 16% Ca, and the highest one's 81% O and 19% As.", "The structure's symmetry forbids piezoelectricity.", "For comparison, the crystal was relaxed again and calculated wholly in PBEsol, with a U of 7 eV on Cu. Its volume there is 0.1% smaller. Its gap on the k-mesh is then 2.36 eV. That gives a mean electronic permittivity of 3.74 and a static one of 9.25, with the lowest vibration at 65 cm⁻¹. That relaxation, and any run in PBEsol with phonons or Berry phases, count in this record's times, but not in its values.", "The remaining notes are on the crystal's structure and ground state.", "Without a U, the gap in r²SCAN of a compound with moments on an open d shell can be several times too narrow."]}, "run_times": {"this_property": ["r²SCAN finite-difference Γ-point phonons with their ground state (44 atoms, 24 k-points, spin-polarised): 37 min on 16 vCPUs (AMD EPYC).", "r²SCAN single point with Berry-phase polarisation, 67 runs (44 atoms, 4×4×4 k-mesh, spin-polarised): 46 s to 3.5 min each on 16 vCPUs, summing to 1.8 h.", "HSE06 single point (44 atoms, 12 k-points, spin-polarised): 3.5 min on 16 vCPUs (Intel Xeon).", "HSE06 DFPT permittivity and Born charges with their ground state (44 atoms, 12 k-points, further k-points of its own for the field's response, spin-polarised): 32 min on 32 vCPUs (Intel Xeon).", "PBEsol+U single point, 3 runs (44 atoms, spin-polarised): from 18 s to 68 s (both of those: 20 k-points) on 16 vCPUs, summing to 2.5 min.", "PBEsol+U search for the lowest filling of the orbitals (44 atoms, 6 k-points, spin-polarised, light settings): 45 s on 4 vCPUs (AMD EPYC).", "PBEsol+U relaxation (44 atoms, 20 k-points, spin-polarised, 6 steps): 29 s on 16 vCPUs (AMD EPYC).", "PBEsol+U single point with band energies, 2 runs (44 atoms, 72 k-points, spin-polarised): 78 s (bands at 55 k-points) and 3.1 min (bands at 33 k-points) on 16 vCPUs.", "PBEsol+U DFPT Γ-point phonons, permittivity and Born charges with their ground state (44 atoms, 24 k-points, further k-points of its own for the field's response, spin-polarised): 26 min on 16 vCPUs (Intel Xeon).", "Together these used 65 vCPU-hours."]}}